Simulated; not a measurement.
{"formula": "HgGa4As4S", "space_group": "R3m", "property": "surface energy and band edges", "of": {"face": "(1 0 -1 1)", "terminations": ["S, with Ga at 0.16 Å beneath it as cut", "Ga, with As at 0.17 Å and Hg at 0.70 Å beneath it as cut"]}, "method": {"name": "r²SCAN on a slab", "program": "dft"}, "notes": ["The cut breaks 7.5 Ga–As (2.46 Å) and 3.0 Hg–S (2.61 Å) bonds per nm², for the two new faces together.", "The slab's two sides differ, so its energy and stress are their means, and any pair of numbers is in the order of the terminations.", "The slab is bare and stoichiometric. A learned potential (PET-OMat) chose its cut.", "The values leave out spin–orbit coupling."], "caution": "Some of these results are doubtful; see the notes after them.", "values": {"mean_surface_energy_J_per_m2": null, "ionisation_energy_eV": null, "electron_affinity_eV": null}, "structure": {"cell": {"a": 4.024, "c": 49.834}, "sites": [["Hg", "3a", 0, 0, 0], ["Ga", "3a", 0, 0, 0.1982], ["Ga", "3a", 0, 0, 0.4004], ["Ga", "3a", 0, 0, 0.5968], ["Ga", "3a", 0, 0, 0.7993], ["As", "3a", 0, 0, 0.0511], ["As", "3a", 0, 0, 0.2475], ["As", "3a", 0, 0, 0.4497], ["As", "3a", 0, 0, 0.8486], ["S", "3a", 0, 0, 0.6426]], "relaxed_in": "r²SCAN", "starting_structure": "a calculated one, made by putting other elements into a structure from the Materials Project or the Crystallography Open Database and relaxing it with the learned potential PET-OMat", "slab": {"atoms": 100, "thickness_A": 17.4, "surface_cell": {"a": 8.05, "b": 16.77, "gamma": 96.9}}}, "ground_state": {"method": "r²SCAN", "program": "dft", "energy_above_hull_meV_per_atom": 13, "magnetic_order": "none"}, "notes_on_the_results": {"notes": ["As cut, the slab has an electric field inside, from a polar cut or from charge that passes between its sides, and it wasn't relaxed. Another termination of this face needn't have one. Such a field tilts a slab's levels, and makes its energy depend on its thickness. So its figures are unreliable, and none is given as a value.", "The remaining notes are on the crystal's structure and ground state.", "Without spin–orbit coupling, a narrow gap in r²SCAN of a compound of Sb, Te, Hg or Tl can be too wide as well as too narrow."], "on_the_method": {"known_error": "None applies, since it gives no value."}}, "run_times": {"this_property": ["The learned potential PET-OMat, first guess at the structure, which DFT may not use (10 atoms): 11 s on 4 vCPUs (AMD EPYC).", "The learned potential PET-OMat, screening and relaxations of candidate slabs, 4 runs (at most 128 atoms): from 47 s (1 face) to 8.5 min (14 faces) on 16 vCPUs, summing to 12 min.", "r²SCAN relaxation in a fixed cell, 7 runs (cell with vacuum): from 39 s (20 atoms, 24 k-points, 5 steps) to 5.5 min (90 atoms, 8 k-points, 6 steps) on 16 vCPUs (AMD EPYC), summing to 17 min.", "r²SCAN single point, 28 runs: from 28 s (20 atoms, 68 k-points) to 8.5 min (90 atoms, 28 k-points, cell with vacuum) on 16 vCPUs (AMD EPYC), summing to 72 min.", "r²SCAN single point, 3 runs: from 34 s (10 atoms, 119 k-points) to 50 s (20 atoms, 15 k-points, cell with vacuum) on 4 vCPUs (AMD EPYC), summing to 2.2 min.", "r²SCAN single point (180 atoms, 14 k-points, cell with vacuum): 16 min on 32 vCPUs (Intel Xeon).", "r²SCAN single point with band energies, 2 runs (90 atoms, cell with vacuum): 5.1 min (7 k-points, bands at 15 k-points) and 6.5 min (10 k-points, bands at 17 k-points) on 16 vCPUs (AMD EPYC).", "r²SCAN single point with band energies (10 atoms, 100 k-points, bands at 1 k-point): 16 s on 4 vCPUs (AMD EPYC).", "HSE06 single point (10 atoms, 100 k-points): 29 s on 16 vCPUs (AMD EPYC).", "HSE06 single point, 2 runs (cell with vacuum): 8.7 min (20 atoms, 15 k-points) and 47 min (60 atoms, 3 k-points) on 16 vCPUs (AMD EPYC).", "HSE06 single point (60 atoms, 4 k-points, cell with vacuum): 37 min on 32 vCPUs (AMD EPYC).", "Together these used 74 vCPU-hours.", "These runs were for 7 cuts of its faces together."]}}